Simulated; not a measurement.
{"subject": "Segregation of W in place of Cu to the (211) twin boundary of CuAl2 (θ phase)", "series": ["Guests in place of Cu at the (211) twin boundary of CuAl2 (θ phase), in which the guest changes", "W in place of Cu at the grain boundaries of CuAl2 (θ phase), in which the boundary changes"], "method": "Plane-wave PAW r²SCAN, at a cutoff of 450 eV, with no spin–orbit coupling, zero-point energy or entropy. The periodic cell has 144 sites and one guest for every 0.74 nm² of the boundary, 8.4 Å from its images. Its size is fixed, and its second boundary, whose atoms are held, is 14.1 Å away. The learned potential PET-MAD proposed forms at the boundary from 43 starts. r²SCAN relaxed 6 of those forms, mostly the likeliest to be lowest. The perfect crystal, in a cell of 96 sites, was searched likewise. Throughout, the perfect crystal included, the guest replaces one Cu atom. It may prefer another sort of site, which isn't compared here. A guest beside a vacancy wasn't tried, and a large one may lie lower there. Relaxations ran to 0.015 eV/Å, looser than the program's default, on 5 k-points with a Gaussian smearing of 0.25 eV. Each energy is a single point on 27 k-points, at a smearing of 0.15 eV, with a search for lower electronic states, extrapolated to no smearing. In those the program solves a few k-points and interpolates to the rest, which isn't its default, and the search's trials take a coarser mesh. The other cells' meshes are about as dense. The other methods are such single points on r²SCAN's lowest structures, scaled to their own volume of CuAl2: PBEsol (360 eV, lengths × 1.0011) and RPBE (360 eV, lengths × 1.0199). Neighbours are an element's atoms up to 1.25 times as far as its nearest. A Bader charge is left out where the program warned that the basins are ill-defined. A segregation energy is a form's energy less that of the guest's lowest form in the perfect crystal, so a negative one means that the boundary binds it. Whether the guest would dissolve or precipitate isn't tested.", "known_errors": "In our tests on 6 cases in conducting compounds, twice the area moved the lowest segregation energy by 0.03 eV on average (3% of the mean size, and at most 0.05 eV), and the change in the work of separation by 0.02 eV on average (2% of the mean size, and at most 0.03 eV). Harder searches on other potentials found a form over 0.05 eV lower, in the bulk or at the boundary, in 1 of 20 random cases, and on the faces in 1 of 20. The wider cells were of NiAl, RuAl and TiN, the searches were in those, ZrN and TaN, and neither had a silicide or an antisite.", "lab_check": "Too few measurements could be compared to pass or fail our segregation energies in conducting compounds. Against the only one, a loosely measured free energy in NiAl, r²SCAN bound the guest too strongly, by 438% of the measured size.", "clean_boundary": {"method": "r²SCAN", "crystal": "θ phase", "disorientation_deg": 68.16, "energy_J_m2": 0.283, "excess_volume_A": -0.0, "work_of_separation_J_m2": 2.2, "roomiest_hole_radius_A": 2.11, "roomiest_hole_radius_in_the_bulk_A": 1.85, "repeat_in_coincidence_cells": 1, "found_by": "A search of 873 trials on interatomic potentials, ranked by the learned PET-MAD, varied the grains' slide, the boundary's number of atoms and its repeat, at the crystal's composition. r²SCAN relaxed the lowest candidates, and this is the lowest of those that ended soundly, or the simplest that ties with it."}, "in_the_perfect_crystal": [{"form": "in place of Cu", "r²SCAN": {"site_without_the_guest": {"neighbours": "2 Cu at a mean 2.40 Å and 8 Al at a mean 2.56 Å", "Voronoi_volume_A3": 12.1}, "guest_to_neighbours_A": {"Cu": [2.46, 2.47], "Al": [2.61, 2.61, 2.61, 2.61, 2.61, 2.61, 2.62, 2.62]}, "guest_Voronoi_volume_A3": 13.0, "largest_move_of_the_host_A": 0.07, "guest_Bader_charge_e": -3.6}}], "at_the_boundary": [{"form": "in place of Cu, 1.8 Å from the plane (the roomiest site)", "such_places_per_nm2": 2.71, "r²SCAN": {"site_without_the_guest": {"neighbours": "2 Cu at a mean 2.42 Å and 8 Al at a mean 2.58 Å", "Voronoi_volume_A3": 12.7}, "guest_off_that_site_A": 0.33, "guest_to_neighbours_A": {"Cu": [2.49, 2.61], "Al": [2.53, 2.55, 2.61, 2.62, 2.69, 2.7, 2.72, 2.75, 2.89]}, "guest_Voronoi_volume_A3": 13.5, "largest_move_of_the_host_A": 0.41, "segregation_energy_eV": -0.73}}, {"form": "in place of Cu, 0.9 Å from the plane", "such_places_per_nm2": 2.71, "r²SCAN": {"site_without_the_guest": {"neighbours": "2 Cu at a mean 2.49 Å and 8 Al at a mean 2.55 Å", "Voronoi_volume_A3": 12.4}, "guest_off_that_site_A": 0.74, "guest_to_neighbours_A": {"Al": [2.51, 2.55, 2.58, 2.62, 2.69, 2.72, 2.76, 2.9, 3.03], "Cu": [2.74, 2.78, 3.34]}, "guest_Voronoi_volume_A3": 14.5, "largest_move_of_the_host_A": 0.7, "guest_Bader_charge_e": -3.44, "segregation_energy_eV": -0.43}}, {"form": "in place of Cu, 0.7 Å from the plane", "such_places_per_nm2": 2.71, "r²SCAN": {"site_without_the_guest": {"neighbours": "3 Cu at a mean 2.42 Å and 8 Al at a mean 2.67 Å", "Voronoi_volume_A3": 12.7}, "guest_to_neighbours_A": {"Cu": [2.51, 2.51, 2.55], "Al": [2.63, 2.63, 2.66, 2.67, 2.68, 2.7, 2.83, 2.88, 2.93]}, "guest_Voronoi_volume_A3": 13.4, "largest_move_of_the_host_A": 0.24, "segregation_energy_eV": -0.4}}, {"form": "in place of Cu, 2.8 Å from the plane", "such_places_per_nm2": 2.71, "r²SCAN": {"site_without_the_guest": {"neighbours": "2 Cu at a mean 2.40 Å and 8 Al at a mean 2.55 Å", "Voronoi_volume_A3": 12.0}, "guest_to_neighbours_A": {"Cu": [2.46, 2.51], "Al": [2.54, 2.55, 2.61, 2.62, 2.62, 2.62, 2.62, 2.63]}, "guest_Voronoi_volume_A3": 12.8, "largest_move_of_the_host_A": 0.15, "segregation_energy_eV": -0.33}}, {"form": "in place of Cu, 3.1 Å from the plane", "such_places_per_nm2": 2.71, "r²SCAN": {"site_without_the_guest": {"neighbours": "2 Cu at a mean 2.44 Å and 8 Al at a mean 2.53 Å", "Voronoi_volume_A3": 11.9}, "guest_to_neighbours_A": {"Cu": [2.48, 2.56], "Al": [2.52, 2.55, 2.57, 2.59, 2.6, 2.61, 2.61, 2.62]}, "guest_Voronoi_volume_A3": 12.8, "largest_move_of_the_host_A": 0.13, "segregation_energy_eV": -0.24}}, {"form": "in place of Cu, 1.7 Å from the plane (the tightest site)", "such_places_per_nm2": 2.71, "r²SCAN": {"site_without_the_guest": {"neighbours": "3 Cu at a mean 2.48 Å and 7 Al at a mean 2.52 Å", "Voronoi_volume_A3": 11.9}, "guest_off_that_site_A": 0.55, "guest_to_neighbours_A": {"Al": [2.54, 2.6, 2.6, 2.6, 2.61, 2.71, 2.78, 2.99], "Cu": [2.59, 2.6, 2.69]}, "guest_Voronoi_volume_A3": 13.9, "largest_move_of_the_host_A": 0.53, "guest_Bader_charge_e": -2.85, "segregation_energy_eV": 0.02}}], "lowest_form": {"segregation_energy_eV": {"r²SCAN": -0.73, "PBEsol": -0.61, "RPBE": -0.58}, "agreement": "The methods agree on the sign. In r²SCAN, PBEsol and RPBE the boundary binds the guest. They span 0.15 eV, or 21% of the largest."}, "cohesion": {"method": "The cell is parted at the weakest cut that was found for the clean boundary (others may be as weak) by 13 Å of vacuum, with a dipole correction, and relaxed. The change in the work of separation is the guest's energy on the faces less that in its lowest form at the boundary (Rice and Wang's measure), so a positive one strengthens it and a negative one embrittles it. This is ideal brittle parting, with no plasticity, and it matters only as far as the guest gathers there. r²SCAN relaxed 2 of the potential's forms on the faces.", "lab_check": "Too few measurements could be compared to pass or fail our changes to cohesion in conducting compounds. r²SCAN had the right sign for 0 of 2 guests that mechanical tests find to strengthen NiAl's boundaries, or for 2 of 2 with the guest left where the cut finds it. No other compound was checked.", "doubts": ["Some of these results are doubtful; see the notes after them."], "with_the_guest_in_its_lowest_form_on_or_just_under_either_face": {"form": "in place of Cu, 1.9 Å beneath the outermost plane of a face that ends in Al and Cu", "r²SCAN": {"site_without_the_guest": {"neighbours": "2 Cu at a mean 2.42 Å and 8 Al at a mean 2.54 Å", "Voronoi_volume_A3": 12.0}, "guest_off_that_site_A": 0.39, "guest_to_neighbours_A": {"Cu": [2.51, 2.56], "Al": [2.54, 2.56, 2.59, 2.65, 2.66, 2.68, 2.73, 2.76, 2.89]}, "guest_Voronoi_volume_A3": 13.5, "largest_move_of_the_host_A": 0.71, "change_in_work_function_eV": 0.0, "segregation_energy_eV": -0.69}, "change_in_work_of_separation_eV_per_guest": {"r²SCAN": 0.04, "PBEsol": 0.1, "RPBE": 0.05}, "at_this_coverage": {"r²SCAN": {"J_m2": 0.01, "percent_of_the_clean_work": 0.4}}, "agreement": "In PBEsol it raises the work of separation of the boundary. In r²SCAN and RPBE the value is within 0.05 eV of zero. They span 0.06 eV, or 60% of the largest."}, "with_the_guest_left_where_that_cut_finds_it": {"form": "in place of Cu, 0.7 Å beneath the outermost plane of a face that ends in Al and Cu, though open to the vacuum", "r²SCAN": {"site_without_the_guest": {"neighbours": "2 Cu at a mean 2.42 Å and 7 Al at a mean 2.56 Å"}, "guest_off_that_site_A": 0.32, "guest_to_neighbours_A": {"Cu": [2.56, 2.68, 2.71], "Al": [2.61, 2.62, 2.64, 2.65, 2.69, 2.76, 2.77]}, "largest_move_of_the_host_A": 1.36, "change_in_work_function_eV": 0.15, "segregation_energy_eV": -0.6}, "change_in_work_of_separation_eV_per_guest": {"r²SCAN": 0.14, "PBEsol": 0.21, "RPBE": 0.33}, "at_this_coverage": {"r²SCAN": {"J_m2": 0.03, "percent_of_the_clean_work": 1.4}}, "agreement": "The methods agree on the sign. In r²SCAN, PBEsol and RPBE it raises the work of this parting, which isn't the easiest. They span 0.19 eV, or 58% of the largest."}, "notes_on_the_results": {"doubts": ["A form that counts on the faces moves three or more of the host's atoms by over 0.6 Å in this narrow cell, so its energy may depend on the coverage. "]}}, "structure": {"about": "The lowest form at the boundary, relaxed in r²SCAN, in Å, from the guest outwards. The boundary is normal to z.", "cell": [[6.84, -4.802, 0.0], [1.689, 9.603, 0.0], [0.0, 0.0, 28.107]], "atoms": "W 0.00 0.00 0.00; Cu -1.60 1.68 -0.92; Al 0.00 -2.53 -0.14; Al 2.49 -0.29 -0.51; Al 0.78 2.48 -0.20; Cu 1.52 -1.47 1.53; Al -2.50 -0.80 0.01; Al 0.71 1.06 -2.37; Al -1.44 1.55 1.67; Al 1.42 1.04 2.08; Al -0.84 -1.05 2.39; Al -1.32 -1.01 -2.37; Al 1.39 -1.66 -2.90; Cu -1.60 1.51 -3.35; Cu -2.36 -3.29 -0.88; Al 3.01 -2.97 0.15; Al -2.35 -3.22 1.76; Al 3.93 1.91 0.17; Al -1.64 4.06 -0.07; Cu 2.32 3.39 1.52; Cu -0.08 -0.07 -4.39; Al 0.66 -3.79 2.25; Al -0.03 3.72 2.50; Al -0.14 -3.83 -2.38; Al -3.92 -0.57 2.19; Cu -2.33 0.46 3.87; Al 1.52 -1.35 4.08; Al 0.02 1.34 4.38; Al -0.67 3.77 -2.61; Cu -3.87 -1.70 -2.01; Al 3.90 0.73 -2.59; Cu -0.90 -4.74 0.32; Cu -3.12 3.08 -2.08; Al 2.28 3.18 -2.94; Cu 3.04 -2.89 2.70; Cu 3.78 1.89 2.70; Cu -0.83 -0.99 5.00; Cu -2.40 -3.27 -3.30; Al 1.49 -5.10 -0.54; Al 2.31 0.80 -4.85; Al -0.05 2.42 -5.07; Al -0.90 -2.35 -5.03; Al -3.02 4.23 2.17; Al -0.86 -3.46 4.40; Al 2.98 0.78 4.82; Al 3.01 -4.10 -2.65; Al -3.19 -1.87 4.51; Al 2.34 3.48 4.07; Al -2.33 2.93 4.54; Al -2.43 0.29 -5.37; Cu 1.43 -1.52 -5.53; Al -3.94 -1.80 -4.59; Cu 0.00 3.82 5.05; Al -3.10 3.01 -4.63; Al 1.46 -4.00 -4.90; Cu 0.76 4.74 -4.42; Al 2.17 -4.02 4.83; Cu 0.66 -2.46 6.19; Cu -1.50 5.27 3.88; Cu 1.50 2.35 6.18; Cu 2.27 3.26 -5.52; Al 0.67 0.03 6.80; Al -2.32 0.56 6.41; Al -0.08 0.00 -6.94; Al 3.00 -1.58 6.75; Al -1.58 5.13 -5.33; Al -1.69 -2.09 7.15; Al -0.85 2.71 7.16; Al -1.60 2.66 -7.26; Al 2.91 -0.51 -7.33; Cu 3.75 1.82 -6.73; Cu 2.91 -2.98 -6.74; Al -2.44 -2.13 -7.26; Cu 3.01 0.89 7.37; Al 1.41 2.13 -7.66; Al 0.57 -2.67 -7.67; Cu -2.43 0.34 -7.90; Al -0.18 -4.77 6.82; Al 0.78 4.81 -6.94; Al -1.49 5.39 6.43; Cu 2.17 -3.91 7.37; Al -0.84 0.34 8.99; Al 0.67 -2.37 8.71; Cu -3.19 -0.54 8.56; Al 1.51 2.43 8.71; Cu -0.93 -1.14 -9.06; Al 2.07 -5.31 -7.33; Cu -1.58 5.14 -7.87; Al 2.16 -6.38 6.75; Al 1.41 -0.28 -9.56; Al 2.17 -0.26 9.49; Cu -0.09 3.67 -9.05; Al -0.93 1.34 -9.69; Cu -2.35 4.26 8.56; Al -3.22 1.94 9.21; Cu -1.68 -1.97 9.71; Cu -0.84 2.83 9.70; Al 2.91 -2.93 -9.28; Al 3.76 1.87 -9.27; Al -0.01 5.15 9.01; Al -1.78 -3.46 -9.68; Cu 1.40 2.18 -10.21; Al -3.28 -0.81 -10.01; Cu 0.55 -2.62 -10.22; Al 1.32 -5.06 9.48; Al 0.57 -5.08 -9.55; Cu 0.69 1.29 10.76; Al -2.44 3.99 -10.00; Cu -0.16 -3.51 10.76; Al -0.19 -0.97 11.42; Al -3.16 -0.38 11.14; Al -2.37 6.74 9.21; Al -0.95 -1.13 -11.61; Cu 2.91 0.72 -11.38; Al 2.08 -2.77 11.48; Al -1.56 1.77 11.78; Al 2.92 2.03 11.48; Al 0.65 3.83 11.42; Al -0.11 3.67 -11.61; Al -2.31 4.42 11.14; Al 2.11 -1.61 -11.94; Cu 2.19 -0.35 12.04; Al -2.43 1.56 -11.91; Cu 2.06 -4.09 -11.38; Al -2.41 -3.03 11.78; Al 0.56 1.01 -12.34; Al 2.95 3.19 -11.94; Al -0.29 -3.79 -12.35; Cu -3.26 -0.75 -12.56; Cu 1.34 -5.15 12.04; Cu 0.56 1.02 13.21; Cu -2.41 4.05 -12.56; Al -1.58 6.37 -11.90; Cu -0.28 -3.78 13.21; Al -1.76 0.13 13.81; Cu -0.95 2.49 -13.79; Al 0.64 -1.42 13.99; Cu -1.80 -2.31 -13.79; Al -3.28 3.00 13.52; Al 2.90 0.82 -13.91; Al -4.13 -1.81 13.52; Al 1.48 3.38 13.99; Al 2.06 -3.98 -13.91; Al -0.91 4.93 13.81"}, "run_times": ["relaxations with the learned potential PET-MAD, which propose the guest's sites, 3 runs (96 to 144 atoms): 86 to 274 s each on 16 vCPUs (AMD EPYC).", "r²SCAN relaxation, 15 runs (96 to 144 atoms): 84 to 802 s each on 8 vCPUs (AMD EPYC, AMD EPYC 9755, Intel Xeon).", "r²SCAN single point, with a search for lower electronic states, in the DFT code (96 atoms): 375 s on 8 vCPUs (AMD EPYC).", "r²SCAN single point, with a search for lower electronic states, in the DFT code, 2 runs (96 to 144 atoms): 22 to 44 s each on one H200.", "PBEsol stresses of the perfect crystal, for its lattice, in the DFT code (6 atoms): 51 s on 16 vCPUs (AMD EPYC).", "PBEsol single point, with a search for lower electronic states, in the DFT code, 2 runs (96 atoms): 158 to 248 s each on 8 vCPUs (AMD EPYC).", "RPBE stresses of the perfect crystal, for its lattice, in the DFT code (6 atoms): 49 s on 16 vCPUs (AMD EPYC).", "RPBE single point, with a search for lower electronic states, in the DFT code, 2 runs (96 atoms): 138 to 178 s each on 8 vCPUs (AMD EPYC).", "r²SCAN single point, with a search for lower electronic states, in the DFT code, 3 runs (144 atoms): 36 to 43 s each on one H100.", "r²SCAN single point, with a search for lower electronic states, in the DFT code, 6 runs (144 atoms): 430 to 1,392 s each on 16 vCPUs (AMD EPYC, Intel Xeon).", "PBEsol single point, with a search for lower electronic states, in the DFT code, 3 runs (144 atoms): 309 to 746 s each on 16 vCPUs (Intel Xeon).", "PBEsol single point, with a search for lower electronic states, in the DFT code (144 atoms): 15 s on one H200.", "RPBE single point, with a search for lower electronic states, in the DFT code, 3 runs (144 atoms): 323 to 431 s each on 16 vCPUs (Intel Xeon).", "RPBE single point, with a search for lower electronic states, in the DFT code (144 atoms): 18 s on one H200.", "r²SCAN relaxation (144 atoms): 314 s on 16 vCPUs (AMD EPYC).", "r²SCAN relaxation (144 atoms): 20 s on one H100.", "PBEsol single point, with a search for lower electronic states, in the DFT code (144 atoms): 22 s on one H100.", "RPBE single point, with a search for lower electronic states, in the DFT code (144 atoms): 27 s on one H100."]}